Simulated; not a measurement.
{"material": "amorphous Al₂₉Zr₂₉La₂₅Hf₁₇ oxide", "family": "amorphous high-κ oxides", "design": {"base": "Zr", "second": "Hf", "second_percent": 17, "third": "Al", "third_percent": 29, "fourth": "La", "fourth_percent": 25, "nitrogen": 0}, "nominal_atomic_percent": {"Al": 10.62, "Hf": 6.23, "La": 9.16, "O": 63.37, "Zr": 10.62}, "method": "One cell of this glass, which learned potentials quenched from the melt and DFT then relaxed. One cell's values scatter about the glass's. Springs kept the hot anions from pairing. So fast a quench leaves more disorder than a real glass has, and the composition may really crystallise or unmix. VASP then calculated the cells in r²SCAN+rVV10 at one k-point, without spin. A cell counts as relaxed if no force is over 0.15 eV/Å. A learned potential proposes how the ions follow a strain or a field, and directions in which it slides are pinned. That can leave one cell's modulus a fifth too high. The moduli are Voigt's averages, an upper bound. Neighbours are counted within 1.32 times the cation's usual distance to its three nearest anions, and their means are over the cations. The mean bond length averages each kind of bond's median. The formation energy is from the elements' crystals and molecules, whose runs had their own cutoff and k-meshes, with no correction. The electrons' responses are plain r²SCAN's. The spectrum is of independent electrons on a finer mesh, with the empty bands raised by HSE06's shift. Tauc's line is fitted where α is 30,000 to 200,000 per cm, and no gap is given where it ends well below the cells' lowest transitions. The index is at 633 nm, from ε∞ in a finite field, with that spectrum's dispersion.", "check_against_measurements": {"summary": "Against measurements on dense films and bulk glasses of oxides and oxynitrides, this method's mean error, and its root-mean-square error in a change, were: density 1% low and 5% (45 cases); Young's modulus 18% low and 21% (29 cases); index 1% high and 3% (34 cases); dielectric constant κ 3% low and 37% (76 cases); Tauc gap 13% low and 23% (31 cases, and 1 with no value). Over amorphous materials of all sorts, they were 1% high and 2% for 50 bond lengths, and 1% high and 13% for 53 coordination numbers. No formation energy or thermal conductivity was compared.", "properties": {"density": {"bar": "met", "least_change_taken_as_resolved": "12%"}, "Young's modulus": {"bar": "missed, with an error in a change of 21% (23% among films), against a bar of 11% and 64% for predicting no change", "least_change_taken_as_resolved": "26%"}, "refractive index": {"bar": "missed, with an error in a change of 4.1% among films, against a bar of 3.5% and 19% for predicting no change", "least_change_taken_as_resolved": "7%"}, "dielectric constant κ": {"bar": "missed, with an error in a change of 37% (45% among films), against a bar of 15% and 90% for predicting no change", "least_change_taken_as_resolved": "57%"}, "Tauc gap": {"bar": "missed, with an error in a change of 23%, against a bar of 9% and 39% for predicting no change", "least_change_taken_as_resolved": "26%"}, "mean bond length": {"bar": "missed, with an error in a change of 2.7% among films, against a bar of 2% and 22% for predicting no change", "least_change_taken_as_resolved": "4%"}, "mean coordination number": {"bar": "missed, with an error in a change of 13% (15% among films), against a bar of 10% and 69% for predicting no change", "least_change_taken_as_resolved": "17%"}}}, "atoms_in_the_cell": {"Al": 10, "Hf": 7, "La": 10, "O": 64, "Zr": 10}, "density_g_per_cm3": 5.918, "youngs_modulus_gpa": 90.466, "mean_coordination": 6.0, "mean_bond_length_angstrom": 2.17, "formation_energy_ev_per_atom": -3.592, "static_dielectric_constant": 23.289, "refractive_index": 1.995, "tauc_gap_ev": 5.373, "bulk_modulus_gpa": 98.861, "shear_modulus_gpa": 33.568, "electronic_dielectric_constant": 3.869, "hse06_gap_between_levels_at_gamma_ev": 5.122, "failures": [], "structure_from_the_learned_potential": {"cubic_cell_side_angstrom": 11.108, "positions_angstrom": {"Al": [[1.212, 4.271, 3.945], [1.8, 6.972, 9.113], [3.227, 1.021, 0.283], [3.168, 8.627, 7.655], [6.14, 9.453, 5.01], [2.166, 4.075, 9.544], [3.099, 1.826, 3.62], [4.369, 7.251, 5.739], [4.535, 2.389, 8.829], [3.8, 4.609, 5.209]], "Hf": [[2.809, 10.57, 5.514], [2.594, 7.135, 2.875], [3.467, 4.109, 1.613], [4.68, 10.631, 2.48], [10.97, 7.613, 0.551], [7.266, 7.637, 10.264], [9.123, 5.166, 2.762]], "La": [[9.478, 10.983, 6.199], [6.742, 0.848, 10.403], [8.285, 9.752, 1.928], [4.108, 8.167, 0.121], [6.637, 2.601, 2.781], [10.61, 1.656, 11.059], [1.068, 2.765, 6.837], [6.039, 6.746, 2.809], [8.314, 7.227, 5.718], [9.831, 5.345, 8.584]], "O": [[10.37, 6.604, 6.596], [3.904, 3.568, 3.664], [0.168, 9.434, 10.448], [5.595, 3.81, 9.132], [1.731, 0.767, 10.512], [9.884, 8.837, 5.124], [0.84, 10.39, 5.409], [2.993, 3.013, 8.357], [2.016, 4.417, 5.5], [7.97, 10.964, 8.402], [2.293, 3.625, 0.099], [5.132, 3.562, 6.072], [5.052, 10.46, 5.967], [9.064, 3.708, 7.19], [4.914, 1.108, 3.839], [1.213, 8.083, 4.002], [7.483, 9.576, 6.097], [4.083, 6.068, 1.501], [10.787, 9.398, 7.752], [3.209, 8.592, 5.748], [8.939, 11.081, 11.042], [2.688, 10.909, 3.491], [1.803, 7.438, 7.435], [1.399, 2.522, 3.661], [7.968, 8.358, 8.451], [7.161, 1.892, 5.387], [10.727, 0.541, 8.947], [2.629, 8.564, 9.434], [5.93, 7.716, 5.089], [6.38, 0.503, 1.581], [2.658, 10.373, 7.609], [10.487, 8.973, 2.06], [8.383, 6.963, 3.376], [8.117, 5.794, 10.133], [4.473, 1.548, 10.317], [0.202, 0.737, 2.062], [5.337, 3.603, 1.002], [0.529, 3.851, 8.902], [3.365, 1.825, 1.831], [0.282, 6.699, 9.863], [4.095, 8.579, 2.603], [7.377, 4.95, 1.705], [6.022, 9.448, 9.829], [10.511, 1.832, 5.559], [9.662, 0.012, 3.779], [3.86, 10.494, 0.675], [10.586, 4.29, 3.939], [3.952, 6.237, 4.27], [4.866, 8.035, 7.631], [1.917, 5.207, 2.68], [1.81, 7.708, 1.098], [6.871, 5.61, 7.251], [7.668, 4.653, 4.468], [6.358, 9.758, 3.358], [4.009, 5.779, 6.633], [6.584, 8.134, 1.003], [5.483, 1.181, 7.903], [10.256, 5.953, 1.371], [2.952, 5.669, 9.321], [9.008, 2.84, 2.436], [9.04, 8.369, 10.938], [3.077, 1.495, 5.612], [5.597, 6.444, 10.064], [7.956, 2.83, 10.713]], "Zr": [[0.353, 10.124, 3.295], [6.817, 4.394, 10.894], [5.252, 1.528, 5.89], [1.269, 10.451, 9.183], [6.398, 9.763, 7.894], [0.408, 8.145, 6.03], [7.405, 3.842, 6.211], [5.11, 5.606, 8.275], [9.46, 9.789, 9.406], [10.461, 2.014, 3.551]]}}, "structure_relaxed_by_dft": {"cubic_cell_side_angstrom": 11.077, "positions_angstrom": {"Al": [[1.212, 4.254, 3.932], [1.772, 6.934, 9.087], [3.198, 1.02, 0.282], [3.149, 8.593, 7.637], [6.114, 9.443, 4.985], [2.145, 4.024, 9.574], [3.101, 1.801, 3.63], [4.346, 7.231, 5.747], [4.486, 2.344, 8.799], [3.798, 4.578, 5.215]], "Hf": [[2.782, 10.539, 5.508], [2.587, 7.111, 2.872], [3.486, 4.08, 1.636], [4.669, 10.619, 2.44], [10.927, 7.62, 0.544], [7.226, 7.668, 10.212], [9.094, 5.16, 2.772]], "La": [[9.445, 10.957, 6.166], [6.766, 0.954, 10.351], [8.26, 9.781, 1.888], [4.079, 8.132, 0.114], [6.614, 2.622, 2.791], [10.595, 1.747, 10.926], [0.927, 2.807, 6.869], [6.029, 6.783, 2.817], [8.254, 7.23, 5.776], [9.761, 5.308, 8.617]], "O": [[10.322, 6.561, 6.623], [3.949, 3.542, 3.667], [0.159, 9.429, 10.422], [5.582, 3.738, 9.115], [1.717, 0.8, 10.45], [9.824, 8.801, 5.153], [0.822, 10.33, 5.375], [2.951, 2.999, 8.339], [2.016, 4.371, 5.489], [7.938, 10.989, 8.366], [2.314, 3.53, 0.143], [5.148, 3.553, 6.094], [5.011, 10.426, 5.95], [9.163, 3.654, 7.131], [4.934, 1.082, 3.85], [1.187, 8.028, 3.988], [7.436, 9.584, 6.089], [4.093, 6.034, 1.5], [10.773, 9.376, 7.742], [3.172, 8.558, 5.723], [8.913, 0.026, 10.972], [2.691, 10.874, 3.483], [1.801, 7.385, 7.407], [1.426, 2.53, 3.574], [7.95, 8.388, 8.421], [7.169, 1.846, 5.426], [10.71, 0.588, 8.842], [2.59, 8.532, 9.402], [5.9, 7.706, 5.09], [6.378, 0.516, 1.55], [2.669, 10.343, 7.589], [10.451, 8.946, 2.061], [8.351, 6.924, 3.432], [8.121, 5.841, 10.147], [4.456, 1.511, 10.287], [0.225, 0.742, 2.013], [5.357, 3.565, 0.996], [0.466, 3.759, 9.046], [3.438, 1.764, 1.851], [0.241, 6.682, 9.821], [4.075, 8.554, 2.589], [7.347, 4.963, 1.713], [5.977, 9.447, 9.788], [10.53, 1.801, 5.488], [9.636, 0.013, 3.722], [3.796, 10.445, 0.663], [10.56, 4.271, 3.925], [3.94, 6.21, 4.273], [4.846, 8.0, 7.6], [1.932, 5.179, 2.669], [1.798, 7.674, 1.091], [6.917, 5.53, 7.289], [7.64, 4.573, 4.448], [6.342, 9.714, 3.331], [3.997, 5.749, 6.625], [6.541, 8.139, 0.984], [5.438, 1.106, 7.888], [10.22, 5.971, 1.388], [2.913, 5.622, 9.324], [8.99, 2.846, 2.389], [8.996, 8.386, 10.906], [3.066, 1.502, 5.572], [5.606, 6.382, 10.024], [8.045, 2.933, 10.584]], "Zr": [[0.37, 10.11, 3.26], [6.815, 4.437, 10.868], [5.228, 1.522, 5.874], [1.265, 10.427, 9.14], [6.327, 9.836, 7.861], [0.396, 8.094, 6.012], [7.452, 3.782, 6.204], [5.104, 5.53, 8.246], [9.426, 9.787, 9.356], [10.456, 2.003, 3.477]]}}, "run_times": ["melt and quench on the learned potential PET-MAD-S 1.6 (with VASP's single points, to correct its pressure), 6 runs (101 atoms): 9,499 to 10,037 s each on 4 vCPUs (AMD EPYC).", "r²SCAN+rVV10 relaxation in VASP, 6 runs (101 atoms): 288 to 2,576 s each on 16 vCPUs (AMD EPYC, Intel Xeon).", "r²SCAN response to a field in VASP, 4 runs (101 atoms): 2,012 to 4,145 s each on 16 vCPUs (AMD EPYC, Intel Xeon).", "r²SCAN+rVV10 force constants in VASP, 4 runs (101 atoms): 716 to 1,916 s each on 16 vCPUs (AMD EPYC, Intel Xeon).", "r²SCAN+rVV10 elastic constants in VASP, 6 runs (101 atoms): 792 to 3,445 s each on 16 vCPUs (AMD EPYC, Intel Xeon).", "HSE06 levels in VASP, 4 runs (101 atoms): 356 to 636 s each on 16 vCPUs (AMD EPYC).", "r²SCAN optical spectrum in VASP, 4 runs (101 atoms): 772 to 1,468 s each on 16 vCPUs (AMD EPYC, Intel Xeon)."]}